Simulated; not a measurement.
{"step": "CHCO* → CH* + CO*", "face": "Rh(211)", "about": "Part of a network of reactions for the thermal atomic layer deposition of Rh on itself. The slab was cut from the crystal at rev-vdW-DF2's lattice (a = 3.811 Å), and is 8.4 Å thick, with its lowest 50% of atoms held. It has (111) terraces three atoms wide, between (100) steps. In rev-vdW-DF2's tests of this slab with Cl, CO and an adatom, a finer k-mesh than the energies' moved an energy of adsorption by up to 0.02 eV (1.3%), a wider cell (where the site was the same) by 0.006 eV (0.4%), and more held layers by 0.03 eV (1.7%), where the percentages are of those energies' mean size. The clean slab has no moment in rev-vdW-DF2, but r²SCAN+rVV10 has a magnetic state that is 2 meV an atom lower, which isn't used.", "method": "Plane-wave PAW DFT in our DFT code. rev-vdW-DF2 made the structures and vibrations, from starts that learned potentials proposed, and r²SCAN+rVV10, optB88-vdW and RPBE are single points on those structures. optB88-vdW is close kin to rev-vdW-DF2, so their agreement shows little, and RPBE has no dispersion, so it binds large fragments too weakly. A star marks what is adsorbed. Each fragment is alone in its cell on a clean face, where a film that grows is crowded and rough. Energies are electronic, with no zero-point energy unless they say so. The slab is Rh72, with its lowest 36 atoms held, in a cell of 1.07 nm² by 25 Å, with a dipole correction. Its k-mesh is 2×2 shifted for structures and 3×3 for energies, which are extrapolated from a Gaussian smearing of 0.2 eV. Each energy had a search for lower electronic states. rev-vdW-DF2's also tested for a magnet, and the other methods have spin only where it found one. Wavenumbers are with the slab held still, so by the reduced mass the stretch of a bond to one of its atoms is too low, by up to about half where that atom is much the lighter. Reactants and products are each at their lowest found, and apart, from runs that aren't among those timed here. Atoms count as bonded within 1.22 times the sum of their covalent radii plus 0.1 Å, and hollows of different stacking aren't told apart.", "search": "The learned potential PET-MAD began 18 scans and 40 guesses with the bonds half made, and refined the lowest, which it also tried at 24 other places. Another learned potential climbed from 32 copies of the lowest tops. DFT tried 4 of the lowest paths, and a lower one may exist. Moves between sites and conformers are taken to be faster than the step. One calculator jumped between all these structures, which is the likely cause of any warning on its trajectory's energy.", "known_errors": ["Against 15 barriers of small molecules on Ru, Rh, Ir and NiAl, derived from measurements (three are those of functionals that match molecular beams, one of them RPBE), the mean absolute error was 0.41 eV (46% of the mean size) in rev-vdW-DF2, 0.50 (55%) in r²SCAN+rVV10, 0.35 (39%) in optB88-vdW and 0.16 (18%) in RPBE. On average rev-vdW-DF2 put the 7 from the gas 0.56 eV (77%) too low, the 5 splittings on the surface 0.29 eV (31%) too low and the 3 recombinations 0.28 eV (22%) too high. In rev-vdW-DF2, 29 differences between them of over 0.2 eV (0.87 on average) were 58% off, and 86% had the right sign. So rev-vdW-DF2 missed our pass mark (0.2 eV and 25%, with differences under 50% off and 85% right in sign). RPBE met it. Trends between faces are barely tested. No measured case had a halogen, a precursor or a large ligand, or was on Mo or a silicide.", "A random 162 steps were searched again on PET-MAD alone, about three times as hard and from another seed. In rev-vdW-DF2 its top was over 0.1 eV lower (about 14% of a typical barrier) in 24, and that much higher in 11. Only 10 of the lower ones were converged saddles that lead to the products, and those were at most 0.5 eV lower.", "As a test of the program alone, VASP made r²SCAN+rVV10 single points on the same structures for 1099 steps of smaller fragments without spin. Its barriers differed from our DFT code's by a mean 0.004 eV (0.6% of their mean size), and by at most 0.03."], "outcome": "The top is a saddle that was converged on DFT's forces, with a negative curvature along its mode. DFT relaxations from its two sides gave the structures before and after it. Those could stop at 0.05 eV/Å, so either may be a shelf and no true minimum.", "top_above_the_reactants_eV": {"rev-vdW-DF2": 0.64, "r²SCAN+rVV10": 0.8, "optB88-vdW": 0.64, "RPBE": 0.3, "range": "0.50 eV, 84% of their mean size (0.16 eV without RPBE)"}, "reaction_energy_eV": {"rev-vdW-DF2": -0.8, "r²SCAN+rVV10": -0.82, "optB88-vdW": -0.8, "RPBE": -1.05, "range": "0.25 eV, 29% of their mean size (0.02 eV without RPBE)", "signs": "agree"}, "rates": {"about": "By transition-state theory, at kT/h over the highest in free energy of the top and the two sides, with no tunnelling, diffusion or count of equivalent paths. Where two fragments meet, a constant is per site, and is to be multiplied by both coverages. The adsorbate's atoms vibrate harmonically on a rigid slab, with imaginary modes and those under 50 cm⁻¹ raised to that, which understates the entropy of what is loosely bound.", "°C": [200, 300, 400], "forward": {"rev-vdW-DF2_zero_point_change_to_the_top_eV": -0.06, "rev-vdW-DF2_prefactor_over_the_top_at_300_°C_per_s": "2.6e+13", "log10_rate_constant_per_s": {"rev-vdW-DF2": [7.1, 8.3, 9.1], "r²SCAN+rVV10": [5.5, 6.9, 8.0], "optB88-vdW": [7.1, 8.3, 9.1], "RPBE": [10.8, 11.3, 11.7], "range": [5.3, 4.4, 3.7], "range_without_RPBE": [1.6, 1.4, 1.1]}}, "backward": {"rev-vdW-DF2_zero_point_change_to_the_top_eV": 0.0, "rev-vdW-DF2_prefactor_over_the_top_at_300_°C_per_s": "3.2e+12", "log10_rate_constant_per_s": {"rev-vdW-DF2": [-2.9, -0.2, 1.7], "r²SCAN+rVV10": [-4.7, -1.7, 0.5], "optB88-vdW": [-2.9, -0.2, 1.7], "RPBE": [-1.8, 0.7, 2.5], "range": [2.9, 2.4, 2.0], "range_without_RPBE": [1.8, 1.5, 1.2]}}}, "in_rev-vdW-DF2": {"apart": {"CHCO*": "C to 2 Rh; C to 3 Rh; O to 1 Rh", "CH*": "C to 4 Rh", "CO*": "C to 2 Rh"}, "along_the_path": {"before": {"eV_against_the_top_on_the_structures_mesh": -0.04, "parting_C1–C3_Å": 1.45, "bonded": "C to 3 Rh; C to 2 Rh"}, "top": {"eV_against_the_top_on_the_structures_mesh": 0.0, "parting_C1–C3_Å": 1.64, "bonded": "C to 3 Rh; C to 2 Rh"}, "after": {"eV_against_the_top_on_the_structures_mesh": -1.05, "parting_C1–C3_Å": 3.82, "bonded": "C to 3 Rh (×2)"}}, "at_the_top": {"bonds_to_the_slab_Å": {"C1–Rh(s)": [2.04, 2.06, 2.06], "C3–Rh(s)": [2.05, 2.05]}, "own_bonds_Å": {"C1–H2": 1.1, "C1–C3": 1.64, "C3–O4": 1.19}, "bader_charge_e": -0.44, "bader_charges_e": {"C1": -0.34, "H2": 0.11, "C3": 0.82, "O4": -1.03}, "work_function_eV": {"clean": 5.15, "with_it": 5.4}, "d_band_centre_of_the_bonded_atoms_when_clean_eV": -1.69, "largest_move_of_a_slab_atom_Å": 0.1, "wavenumbers_cm-1": "283i 118 151 225 312 383 507 557 720 886 1712 2997", "structure_Å": "C1 0.00 0.00 1.08; H2 -0.39 -0.48 1.99; C3 1.00 1.22 1.53; O4 1.38 1.69 2.56; Rh(s) -0.68 -0.83 -0.65; Rh(s) -0.34 1.77 0.08; Rh(s) 1.80 0.02 0.08"}}, "run_times": ["a search for a fragment's poses with the learned potential PET-MAD (76 atoms): 368 s on 16 vCPUs (AMD EPYC).", "a search for a step's saddles with the learned potential PET-MAD (76 atoms): 930 s on 16 vCPUs (AMD EPYC).", "rev-vdW-DF2 search for a saddle and its ends in our DFT code, with the learned potential PET-MAD choosing the steps, 2 runs (76 atoms): 959 to 1,059 s each on 16 vCPUs (Intel Xeon).", "rev-vdW-DF2 relaxation of a slab in our DFT code (72 atoms): 34 s on 16 vCPUs (AMD EPYC).", "rev-vdW-DF2 single point on a slab in our DFT code, with a search for lower electronic states, 3 runs (72 to 76 atoms): 25 to 399 s each on 16 vCPUs (AMD EPYC).", "r²SCAN+rVV10 single point on a slab in our DFT code, with a search for lower electronic states, 2 runs (72 to 76 atoms): 122 to 203 s each on 16 vCPUs (AMD EPYC).", "optB88-vdW single point on a slab in our DFT code, with a search for lower electronic states, 2 runs (72 to 76 atoms): 38 to 130 s each on 16 vCPUs (AMD EPYC).", "RPBE single point on a slab in our DFT code, with a search for lower electronic states, 2 runs (72 to 76 atoms): 29 to 131 s each on 16 vCPUs (AMD EPYC, Intel Xeon).", "searches for saddles and their ends with a learned potential, and not DFT (76 atoms): 5 s on one shared H100.", "rev-vdW-DF2 force constants of an adsorbate by finite differences in our DFT code (76 atoms): 538 s on 16 vCPUs (Intel Xeon)."]}